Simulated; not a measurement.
{"formula": "Sc7Ru2Te2", "space_group": "Imm2", "property": "magnetic ground state among collinear orders", "method": {"name": "r²SCAN", "program": "dft", "known_error": "On metals with no moment on V to Ni or in an f shell in our tests, it told rightly whether a magnet has a net moment or is an antiferromagnet in 4 of 7, gave moments to 7 of 18 that have no magnetic order, and made weak magnets' moments several times too large. Its competing phases and elements may have used any of our builds. Put on one zero, their energies agreed within 0.13 meV per atom in nine of ten, but about one magnetic run in fifty ended in another state."}, "notes": ["The moments are spins alone, and a site's is that within a sphere whose radius is about 0.4 of its atom's shortest bond.", "A label such as Sc1 counts that element's sites, in the structure's order.", "The values with spin–orbit coupling rest on a further run, with no atom moved and the spins started along c. All the others leave it out.", "r²SCAN can give a metal moments that are too large, or that the real one lacks, and can choose the wrong order."], "caution": "Some of these results are doubtful; see the notes after them.", "values": {"magnetic_order": "antiferromagnetic", "kind_of_order_is_decided_in_this_method": false, "net_moment_μB_per_formula_unit": 0.0, "site_moments_μB": {"Sc1": [0.38, -0.38], "Sc4": [0.06, -0.06], "Ru": [0.03, -0.03]}, "with_spin_orbit": {"sizes_of_spin_moments_μB": {"Sc": {"from": 0.01, "to": 0.38}}}, "without_it_on_the_same_k_points": {"sizes_of_spin_moments_μB": {"Sc": {"from": 0.01, "to": 0.38}}}, "list_of_orders": [{"order": "the ground state's order (spins opposed in all of the Sc1–Sc1 pairs at 8.66 Å and half at 8.79 Å)", "energy_meV_per_magnetic_atom": -3.3}, {"order": "spins opposed in none of the Sc1–Sc1 pairs at 8.66 Å and all at 8.79 Å", "energy_meV_per_magnetic_atom": -2.0}, {"order": "parallel spins", "energy_meV_per_magnetic_atom": 0}, {"order": "no moments", "energy_meV_per_magnetic_atom": 76}]}, "structure": {"cell": {"a": 3.769, "b": 14.821, "c": 8.661}, "sites": [["Sc", "2a", 0, 0, 0], ["Sc", "4d", 0, 0.1358, 0.4121], ["Sc", "4d", 0, 0.3165, 0.6272], ["Sc", "4d", 0, 0.3469, 0.2557], ["Ru", "4d", 0, 0.2372, 0.9377], ["Te", "2a", 0, 0, 0.6635], ["Te", "2b", 0, 0.5, 0.7612]], "relaxed_in": "r²SCAN", "starting_structure": "a calculated one, made by putting other elements into a structure from the Materials Project or the Crystallography Open Database and relaxing it with the learned potential PET-OMat"}, "ground_state": {"method": "r²SCAN", "program": "dft", "energy_above_hull_meV_per_atom": 21}, "notes_on_the_results": {"notes": ["By their coarse meshes of k-points, the list's energies can be several meV off.", "The magnetic order is undecided, since the lowest states are too close to rank with confidence. One of them has a net moment of 1.4 μB per formula unit, and the values are for another. Spins are parallel out to 7.54 Å, and opposed in all of the Sc1–Sc1 pairs at 8.66 Å and in half at 8.79 Å. The spins form alternating (011) layers, 7.5 Å apart.", "This is the lowest state found from six collinear starts. The list's distances and energies, per magnetic atom, are from rougher runs with fewer k-points, on the structure relaxed from parallel spins. With the full k-points, and relaxed only where that promised a gain, this state lies 2.4 meV per magnetic atom below parallel spins. Relaxing this order promised next to no gain, so its structure is the one to which the parallel start relaxed. The atoms that count as magnetic here are 1/7 of the Sc."]}}